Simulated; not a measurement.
{"formula": "Rb2SbBr6", "space_group": "Fm-3m", "property": "Bader charges", "method": {"name": "r²SCAN+rVV10, with Bader's analysis of the density", "program": "our DFT code", "known_error": "In our tests on over 100 crystals, our DFT code's and VASP's mean charges of an element differed by 0.01 e in the median, and by about 0.3 e at most, in perchlorates, where our DFT code's match a calculation with all the electrons."}, "notes": ["A Bader charge is not an oxidation state: in a salt it's usually smaller, and in an alloy it also counts how the atoms share the space.", "Our own script averages the atoms' charges, and gives any maximum of the density on a bond between two like atoms of a non-metal or metalloid to those atoms.", "Electrons between the atoms, as in an electride, count as an atom's unless the density has a maximum there.", "The values leave out spin–orbit coupling."], "caution": "The crystal's structure or ground state is in some doubt; see the notes after the results.", "structure": {"cell": {"a": 10.608}, "sites": [["Rb", "8c", 0.25, 0.25, 0.25], ["Sb", "4a", 0, 0, 0], ["Br", "24e", 0.2525, 0, 0]], "relaxed_in": "r²SCAN+rVV10", "starting_structure": "a calculated one from the Materials Project"}, "values": {"mean_charges_e": {"Rb": 0.87, "Sb": 1.57, "Br": -0.55}, "mean_basin_volumes_Å3": {"Rb": 29.3, "Sb": 17.3, "Br": 37.1}}, "ground_state": {"method": "r²SCAN+rVV10", "program": "our DFT code", "energy_above_hull_meV_per_atom": 0, "magnetic_order": "none"}, "notes_on_the_results": {"notes": ["The remaining notes are on the crystal's structure and ground state.", "The crystal's relaxation began in space group I4_1/a with 36 atoms in the primitive cell, and ended within 0.03 Å of the higher symmetry of space group Fm-3m.", "By the formula's charges, its Sb has a partly filled s shell, so in the real crystal those ions may split into two valences and open a gap. In our tests BaBiO₃, SrBiO₃ and BiO₂ were metals with one Bi site, but had gaps in lower forms with two."]}, "run_times": {"this_property": ["Our DFT code, r²SCAN+rVV10 single point with Bader charges (9 atoms, 7×7×7 k-mesh): 26 s on 4 vCPUs (Intel Xeon)."]}}